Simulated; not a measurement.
{"formula": "Ca3V2O8", "space_group": "R-3m", "property": "quasiparticle band gap", "method": {"name": "G₀W₀ from r²SCAN with the DFT code's correction for the incomplete basis, without phonons or spin–orbit coupling", "program": "The DFT code, with the basis correction from", "known_error": "In our tests on 28 compounds of Ti, V or Cr, G₀W₀ from r²SCAN with the basis correction and the self-energy's diagonal alone missed 9 measured band gaps by 0.3 eV on average (by 6% in the median) and by 0.9 at worst, and was too wide in 7 and too narrow in 2. It lay from 0.27 eV below to 2.61 eV above the 19 measured optical gaps, which excitons can lower, and differed from them by 32% in the median. Spin–orbit coupling was included in 24 of those tests."}, "notes": ["Excitons absorb light below this gap: by some tens of meV in a covalent semiconductor, by up to several tenths of an eV in an oxide, and by 1 to 4 eV where molecular ions or separate groups, such as NO₂⁻ or VO₄³⁻, hold them.", "Coordinates of k are in the reciprocal axes of the conventional cell."], "structure": {"cell": {"a": 5.523, "c": 18.821}, "sites": [["Ca", "3a", 0, 0, 0], ["Ca", "6c", 0, 0, 0.1962], ["V", "6c", 0, 0, 0.4038], ["O", "6c", 0, 0, 0.3145], ["O", "18h", 0.1642, 0.8358, 0.1005]], "relaxed_in": "r²SCAN", "starting_structure": "a calculated one from the Materials Project"}, "values": {"band_gap_eV": 5.62, "gap_type": "indirect", "valence_top_at": "Γ", "conduction_bottom_at": "zone-boundary point k = (0.5, 0, 0.5)", "least_direct_gap_eV": 5.86, "least_direct_gap_at": "zone-boundary point k = (0, 0, 1.5)", "numerical_error_eV": 0.25, "quasiparticle_weight_at_valence_top": 0.76, "quasiparticle_weight_at_conduction_bottom": 0.76, "gap_between_the_same_states_in_r²SCAN_eV": 3.87, "gap_between_the_same_states_with_bare_exchange_eV": 16.0}, "measured": ["Measured on Ca3V2O8 (R3c): band gap 3.55 eV (powder, UV-vis diffuse reflectance).", "Measured on Ca3(VO4)2 (R3c): optical gap 3.5 eV (fundamental absorption boundary, optical absorption)."], "ground_state": {"method": "r²SCAN", "program": "dft", "energy_above_hull_meV_per_atom": 2, "band_gap_eV": 3.87, "magnetic_order": "none"}, "notes_on_the_results": {"notes": ["On 32 k-points, with the screening and the empty bands cut off at 100 eV, G₀W₀'s gap is an unconverged 5.93 eV between the final edge states. Extrapolating the mesh, from 16 and 32 points, changes that by −0.01 eV. The DFT code's own correction for the incomplete basis, taken from two further runs on that finer mesh, one without it and one with it and with the program's own choice of bands and screening cutoff, changes it by −0.31 eV. The numerical error is about ±0.25 eV, mostly from the basis. The basis's share of that error isn't measured for this crystal, but is taken as 40% of the correction, and at least 0.25 eV.", "The compact d levels of V converge very slowly with the basis in GW, so where they form a band edge, the gap rests on the DFT code's correction for that basis, and may be off by a few tenths of an eV. Its accuracy isn't established for V, where the error may be larger.", "As is usual, this G₀W₀ takes only the self-energy's diagonal, and linearises the quasiparticle equation. The weights Z are from the runs without the basis correction.", "The DFT code gives the quasiparticle levels and their correction for the basis, and our own scripts extrapolate them in k-points and interpolate them onto a denser mesh of k-points."]}, "run_times": {"this_property": ["G₀W₀@r²SCAN quasiparticle energies with their ground state, 2 runs (13 atoms, 428 bands, 100 eV screening cutoff): 18 s (16 k-points) and 37 s (32 k-points) on 4 vCPUs (Intel Xeon).", "r²SCAN single point with band energies (13 atoms, 4×4×4 k-mesh, bands at 2 k-points): 9 s on 4 vCPUs (Intel Xeon).", "G₀W₀@r²SCAN quasiparticle energies without the basis correction, with their ground state (13 atoms, 32 k-points, 428 bands, 100 eV screening cutoff): 23 s on 4 vCPUs (Intel Xeon).", "G₀W₀@r²SCAN quasiparticle energies with the basis correction, with their ground state (13 atoms, 32 k-points, 297 bands, 101 eV screening cutoff): 27 s on 4 vCPUs (Intel Xeon).", "Together these used 7.6 vCPU-minutes."]}}